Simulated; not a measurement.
{"formula": "RbGeI3", "space_group": "P2_12_12_1", "property": "band gap", "method": {"name": "HSE06, without phonons or spin–orbit coupling, but for the values that name the coupling", "program": "dft", "known_error": "In our tests on 31 oxides and halides of Zn, Cd, Ga, In, Ge, Sn or Sb, HSE06's gap was nearly always narrower than the measured one, by 0.55 eV on average."}, "notes": ["HSE06's band edges were sought on its k-mesh, at points where the ground state's bands lie at or near their edges, and where its own levels pointed to a narrower gap. So a place that symmetry doesn't fix is usually taken from those bands, and is only rough.", "The change that spin–orbit coupling makes to the gap is from HSE06 made self-consistent with it.", "HSE06's band edges weren't searched for again with the coupling, so its gap with that may really be narrower.", "If this is a halide perovskite, its gap with the coupling is far too narrow: in our tests by 0.5 eV with germanium, and in static cubic cells by 1.1 to 2.1 with tin and 1.5 with lead.", "Coordinates of k are in the reciprocal axes of the conventional cell."], "caution": "The crystal's structure or ground state is in some doubt; see the notes after the results.", "structure": {"cell": {"a": 4.482, "b": 10.151, "c": 16.785}, "sites": [["Rb", "4a", 0.0046, 0.1717, 0.3295], ["Ge", "4a", 0.0304, 0.4088, 0.9383], ["I", "4a", 0.0081, 0.7751, 0.3874], ["I", "4a", 0.0068, 0.5412, 0.7899], ["I", "4a", 0.0119, 0.417, 0.5014]], "relaxed_in": "r²SCAN+rVV10", "starting_structure": "a calculated one from the Materials Project"}, "values": {"band_gap_eV": 2.81, "gap_type": "indirect", "valence_top_at": "near k = (0.17, 0, 0)", "conduction_bottom_at": "zone-boundary point k = (0, 0.5, 0)", "least_direct_gap_eV": 2.94, "least_direct_gap_at": "near k = (0, 0.39, 0)", "band_gap_with_spin_orbit_eV": 2.66, "least_direct_gap_with_spin_orbit_eV": 2.76}, "ground_state": {"method": "r²SCAN+rVV10", "program": "dft", "energy_above_hull_meV_per_atom": 0, "band_gap_eV": 2.38, "band_gap_with_spin_orbit_eV": 2.25, "magnetic_order": "none"}, "notes_on_the_results": {"notes": ["The remaining notes are on the crystal's structure and ground state.", "The ground state's band edges weren't searched for again with spin–orbit coupling, so its gap with that may be too wide."]}, "run_times": {"this_property": ["HSE06 single point with band energies (20 atoms, 18 k-points, bands at 9 k-points): 67 s on 32 vCPUs (AMD EPYC).", "HSE06 single point with band energies (20 atoms, 6 k-points, bands at 3 k-points): 39 s on 16 vCPUs (AMD EPYC).", "HSE06+SOC single point with band energies (20 atoms, 6 k-points, bands at 3 k-points): 3.4 min on 32 vCPUs (AMD EPYC).", "Together these used 2.6 vCPU-hours."]}}